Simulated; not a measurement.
{"material": "amorphous Si₆₃Ge₃₇ oxide", "family": "silicate glasses and oxynitrides", "design": {"base": "Si", "second": "Ge", "second_percent": 37, "third": null, "third_percent": 0, "fourth": null, "fourth_percent": 0, "nitrogen": 0}, "nominal_atomic_percent": {"Ge": 12.33, "O": 66.67, "Si": 21.0}, "method": "One cell of this glass, which learned potentials quenched from the melt and DFT then relaxed. One cell's values scatter about the glass's. Springs kept the hot anions from pairing. So fast a quench leaves more disorder than a real glass has, and the composition may really crystallise or unmix. VASP then calculated the cells in r²SCAN+rVV10 at one k-point, without spin. A cell counts as relaxed if no force is over 0.15 eV/Å. A learned potential proposes how the ions follow a strain or a field, and directions in which it slides are pinned. That can leave one cell's modulus a fifth too high. The moduli are Voigt's averages, an upper bound. Neighbours are counted within 1.32 times the cation's usual distance to its three nearest anions, and their means are over the cations. The mean bond length averages each kind of bond's median. The formation energy is from the elements' crystals and molecules, whose runs had their own cutoff and k-meshes, with no correction. The electrons' responses are plain r²SCAN's. The spectrum is of independent electrons on a finer mesh, with the empty bands raised by HSE06's shift. Tauc's line is fitted where α is 30,000 to 200,000 per cm, and no gap is given where it ends well below the cells' lowest transitions. The index is at 633 nm, from ε∞ in a finite field, with that spectrum's dispersion.", "check_against_measurements": {"summary": "Against measurements on dense films and bulk glasses of oxides and oxynitrides, this method's mean error, and its root-mean-square error in a change, were: density 1% low and 5% (45 cases); Young's modulus 18% low and 21% (29 cases); index 1% high and 3% (34 cases); dielectric constant κ 3% low and 37% (76 cases); Tauc gap 13% low and 23% (31 cases, and 1 with no value). Over amorphous materials of all sorts, they were 1% high and 2% for 50 bond lengths, and 1% high and 13% for 53 coordination numbers. No formation energy or thermal conductivity was compared.", "properties": {"density": {"bar": "met", "least_change_taken_as_resolved": "12%"}, "Young's modulus": {"bar": "missed, with an error in a change of 21% (23% among films), against a bar of 11% and 64% for predicting no change", "least_change_taken_as_resolved": "26%"}, "refractive index": {"bar": "missed, with an error in a change of 4.1% among films, against a bar of 3.5% and 19% for predicting no change", "least_change_taken_as_resolved": "7%"}, "dielectric constant κ": {"bar": "missed, with an error in a change of 37% (45% among films), against a bar of 15% and 90% for predicting no change", "least_change_taken_as_resolved": "57%"}, "Tauc gap": {"bar": "missed, with an error in a change of 23%, against a bar of 9% and 39% for predicting no change", "least_change_taken_as_resolved": "26%"}, "mean bond length": {"bar": "missed, with an error in a change of 2.7% among films, against a bar of 2% and 22% for predicting no change", "least_change_taken_as_resolved": "4%"}, "mean coordination number": {"bar": "missed, with an error in a change of 13% (15% among films), against a bar of 10% and 69% for predicting no change", "least_change_taken_as_resolved": "17%"}}}, "atoms_in_the_cell": {"Ge": 12, "O": 66, "Si": 21}, "density_g_per_cm3": 2.597, "youngs_modulus_gpa": 47.651, "mean_coordination": 4.03, "mean_bond_length_angstrom": 1.666, "formation_energy_ev_per_atom": -2.493, "bulk_modulus_gpa": 27.391, "shear_modulus_gpa": 19.689, "failures": [], "structure_from_the_learned_potential": {"cubic_cell_side_angstrom": 11.742, "positions_angstrom": {"Ge": [[5.721, 0.446, 5.826], [2.59, 0.252, 4.582], [5.34, 11.461, 8.664], [0.212, 7.93, 0.44], [2.677, 0.96, 1.199], [10.305, 6.98, 3.043], [7.245, 6.067, 3.692], [8.555, 3.4, 2.531], [11.685, 11.479, 3.662], [5.506, 1.177, 11.525], [8.228, 7.65, 6.639], [9.653, 9.457, 4.814]], "O": [[2.537, 1.04, 2.963], [10.129, 5.008, 10.596], [11.305, 6.849, 1.641], [1.978, 0.733, 6.221], [0.117, 1.409, 4.061], [1.428, 7.58, 8.232], [6.589, 8.169, 6.565], [10.687, 8.539, 3.767], [5.822, 2.123, 6.261], [4.649, 8.151, 4.733], [4.156, 5.515, 9.38], [10.887, 5.757, 4.098], [0.37, 3.746, 4.923], [10.299, 11.053, 4.648], [11.609, 11.467, 1.921], [5.864, 2.865, 11.45], [0.318, 3.454, 2.261], [7.971, 11.029, 2.382], [4.41, 1.054, 1.109], [9.508, 8.816, 6.468], [6.059, 5.975, 5.078], [2.388, 11.45, 11.706], [8.482, 6.316, 5.359], [8.623, 6.753, 2.754], [1.751, 2.261, 0.471], [11.667, 11.615, 10.968], [4.431, 6.818, 7.024], [4.284, 11.737, 4.898], [4.206, 6.489, 0.073], [3.919, 11.598, 7.668], [1.724, 0.38, 9.039], [10.808, 2.744, 0.03], [7.977, 9.347, 4.348], [10.997, 9.386, 0.474], [9.444, 11.659, 0.435], [5.765, 9.768, 3.049], [7.533, 4.046, 6.688], [8.552, 6.33, 7.778], [7.331, 4.318, 3.37], [9.846, 3.047, 3.648], [3.636, 8.806, 8.904], [1.424, 10.708, 4.215], [6.462, 3.074, 8.826], [1.827, 10.066, 7.42], [0.799, 4.649, 11.574], [5.838, 10.063, 9.552], [11.723, 7.096, 10.686], [5.734, 7.53, 9.955], [0.347, 6.095, 6.391], [1.936, 8.002, 0.582], [8.073, 1.863, 1.848], [10.078, 4.492, 6.369], [2.467, 5.192, 7.46], [1.422, 9.69, 9.961], [4.212, 9.059, 11.458], [9.067, 4.345, 1.163], [6.875, 0.013, 4.6], [8.328, 3.189, 10.619], [4.944, 0.871, 9.901], [6.437, 11.495, 7.302], [6.909, 0.222, 0.131], [6.426, 5.153, 10.624], [0.379, 5.257, 8.951], [6.144, 7.095, 2.745], [4.884, 4.269, 7.154], [3.872, 8.175, 2.187]], "Si": [[4.009, 5.447, 7.772], [10.91, 11.008, 0.522], [9.567, 3.781, 11.468], [7.086, 10.499, 3.603], [2.303, 11.624, 7.575], [3.537, 7.894, 0.641], [5.138, 6.128, 10.511], [5.129, 8.275, 3.175], [1.151, 6.055, 7.786], [4.847, 8.874, 9.978], [6.183, 3.344, 7.244], [11.318, 5.044, 5.456], [11.659, 5.498, 10.476], [2.054, 8.993, 8.624], [8.653, 5.162, 6.603], [5.412, 7.246, 5.833], [0.498, 3.27, 0.659], [6.778, 3.589, 10.34], [11.47, 2.917, 3.673], [8.106, 0.375, 1.208], [1.397, 11.268, 10.412]]}}, "structure_relaxed_by_dft": {"cubic_cell_side_angstrom": 11.719, "positions_angstrom": {"Ge": [[5.707, 0.431, 5.821], [2.585, 0.239, 4.572], [5.344, 11.442, 8.655], [0.206, 7.924, 0.421], [2.664, 0.953, 1.201], [10.278, 6.959, 3.019], [7.226, 6.07, 3.699], [8.532, 3.396, 2.539], [11.665, 11.448, 3.651], [5.486, 1.163, 11.515], [8.215, 7.642, 6.648], [9.634, 9.429, 4.804]], "O": [[2.521, 1.034, 2.961], [10.096, 5.001, 10.575], [11.28, 6.832, 1.615], [1.982, 0.742, 6.203], [0.128, 1.4, 4.055], [1.456, 7.555, 8.215], [6.574, 8.166, 6.595], [10.671, 8.517, 3.75], [5.788, 2.118, 6.234], [4.645, 8.175, 4.745], [4.118, 5.519, 9.37], [10.852, 5.727, 4.068], [0.389, 3.743, 4.909], [10.273, 11.031, 4.636], [11.61, 11.45, 1.906], [5.842, 2.853, 11.427], [0.332, 3.454, 2.255], [7.98, 11.003, 2.383], [4.398, 1.058, 1.13], [9.502, 8.801, 6.464], [6.046, 5.988, 5.096], [2.388, 11.412, 11.69], [8.465, 6.316, 5.349], [8.593, 6.748, 2.738], [1.747, 2.252, 0.453], [11.652, 11.608, 10.936], [4.401, 6.822, 7.028], [4.283, 11.686, 4.875], [4.206, 6.474, 0.089], [3.938, 11.593, 7.629], [1.752, 0.379, 9.022], [10.782, 2.741, 0.039], [7.954, 9.3, 4.334], [10.964, 9.378, 0.461], [9.434, 11.667, 0.439], [5.754, 9.758, 3.023], [7.521, 4.029, 6.671], [8.541, 6.306, 7.773], [7.317, 4.317, 3.39], [9.836, 3.023, 3.635], [3.647, 8.818, 8.893], [1.423, 10.662, 4.207], [6.456, 3.032, 8.803], [1.844, 10.05, 7.392], [0.796, 4.648, 11.538], [5.851, 10.05, 9.551], [11.686, 7.092, 10.644], [5.728, 7.509, 9.936], [0.334, 6.102, 6.367], [1.929, 7.978, 0.564], [8.021, 1.866, 1.851], [10.06, 4.476, 6.342], [2.452, 5.165, 7.426], [1.416, 9.667, 9.936], [4.22, 9.043, 11.45], [9.04, 4.346, 1.168], [6.874, 11.716, 4.603], [8.308, 3.163, 10.609], [4.894, 0.85, 9.902], [6.452, 11.488, 7.3], [6.892, 0.207, 0.133], [6.408, 5.129, 10.582], [0.367, 5.245, 8.918], [6.109, 7.083, 2.753], [4.888, 4.276, 7.158], [3.839, 8.162, 2.199]], "Si": [[3.988, 5.441, 7.761], [10.892, 11.003, 0.51], [9.54, 3.774, 11.453], [7.078, 10.471, 3.593], [2.317, 11.609, 7.553], [3.53, 7.88, 0.648], [5.124, 6.112, 10.495], [5.105, 8.274, 3.177], [1.145, 6.041, 7.756], [4.856, 8.863, 9.969], [6.171, 3.327, 7.225], [11.299, 5.035, 5.434], [11.625, 5.493, 10.442], [2.063, 8.979, 8.6], [8.638, 5.148, 6.586], [5.393, 7.259, 5.848], [0.502, 3.269, 0.653], [6.761, 3.564, 10.313], [11.462, 2.91, 3.664], [8.088, 0.378, 1.211], [1.405, 11.245, 10.388]]}}, "run_times": ["melt and quench on the learned potential PET-MAD-S 1.6 (with VASP's single points, to correct its pressure), 6 runs (99 to 102 atoms): 6,872 to 10,758 s each on 4 vCPUs (AMD EPYC).", "r²SCAN+rVV10 relaxation in VASP, 6 runs (99 to 102 atoms): 519 to 1,126 s each on 16 vCPUs (AMD EPYC, Intel Xeon).", "r²SCAN response to a field in VASP, 4 runs (99 to 102 atoms): 1,410 to 2,444 s each on 16 vCPUs (AMD EPYC, Intel Xeon).", "r²SCAN+rVV10 force constants in VASP, 4 runs (99 to 102 atoms): 1,139 to 3,195 s each on 16 vCPUs (AMD EPYC, Intel Xeon).", "r²SCAN+rVV10 elastic constants in VASP, 6 runs (99 to 102 atoms): 1,441 to 3,638 s each on 16 vCPUs (AMD EPYC, Intel Xeon).", "HSE06 levels in VASP, 4 runs (99 to 102 atoms): 204 to 320 s each on 16 vCPUs (AMD EPYC, Intel Xeon).", "r²SCAN optical spectrum in VASP, 4 runs (99 to 102 atoms): 504 to 1,107 s each on 16 vCPUs (AMD EPYC).", "r²SCAN response to a field in VASP (again, by damped steps, as the Born charges had missed their sum rule) (102 atoms): 3,718 s on 16 vCPUs (Intel Xeon)."]}